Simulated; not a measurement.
{"material": "ZnO/Mg₀.₃₁₂₅Zn₀.₆₈₇₅O on ZnO(0001)", "family": "junctions of wurtzite nitrides and oxides", "design": {"substrate": "ZnO", "face": "0001", "first": "ZnO", "second": "Mg0.3125Zn0.6875O"}, "junction": "ZnO/Mg₀.₃₁₂₅Zn₀.₆₈₇₅O on ZnO(0001)", "substrate": "ZnO", "face": "0001", "method": "VASP. Each layer is strained to the substrate's lattice and relaxed in r²SCAN+rVV10. Its band edges are HSE06's, plus the shift that spin–orbit coupling gives the valence edge in r²SCAN. A superlattice of the two, relaxed in r²SCAN, lines them up. An alloy's conduction edge is the centre of its lowest unfolded valley.", "check_against_measurements": {"summary": "Against ten measured wurtzite junctions, all with GaN or ZnO as one side, changes in the barrier for holes were worse than predicting none. That comes from ScAlN on GaN, which missed a second-hand value (Jin et al., 2020, as quoted by Lonergan et al., 2026) by 0.79 eV. Our DFT code gives the same barrier within 0.01, and the cause is unchecked. Scandium was left out of these rules after that was seen. The other nine missed by 0.07 on average, where their measured barriers average only 0.11 and none is over 0.25, so they miss the bar too. Of four barriers for electrons, two came out at about half the measured value, and one at over twice it. Larger barriers are unchecked, and the gaps weren't scored.", "properties": {"barrier for electrons": {"bar": "missed, with only four measured junctions against the six needed, which were 0.18 eV off on barriers that average 0.33", "least_change_taken_as_resolved": "0.35 eV"}, "barrier for holes": {"bar": "missed, with an error in a change of 0.25 eV, or 0.09 without one junction with scandium, where predicting no change has 0.17 and the bar is half of that", "least_change_taken_as_resolved": "0.35 eV"}}, "failed": {"barrier for holes, counting one junction with scandium, which was then left out of the family": "an error in a change of 0.25 eV, against a bar of 0.09 and 0.17 for predicting no change"}}, "limits": "The atoms are at rest and the interfaces abrupt. Each layer is taken as coherent and uniform, whether or not it could be grown so. This method's gaps are mostly too small, by up to about 0.3 eV in cubic III–V compounds, 0.5 in cubic II–VI ones and 0.9 in ZnO, so it can close a narrow gap that is really open. On this polar face the layers' polarisation gives them fields. The barriers are the steps at the interfaces, without those. An alloy's small cell can split its top valence bands without any strain, which lifts its valence edge. The small cell also mixes the valleys, so the conduction edge can lie 0.3 eV above the cell's lowest level, and is then uncertain by about 0.1. The line-up is the mean over two cuts of the alloy's cell, of which the first is shown.", "definition": "A barrier is the step in energy that a carrier meets in passing from the first layer into the second, as the mean of the superlattice's two interfaces. For electrons it is the second layer's conduction edge less the first's, and for holes the first layer's valence edge less the second's.", "barriers_eV": {"HSE06": {"electrons": 0.395, "holes": 0.277}, "HSE06 with spin–orbit coupling": {"electrons": 0.395, "holes": 0.281}}, "alignment_as_calculated": "of type I, with both carriers in the first layer, though its smaller barrier is near enough to zero for the method's error to change the type", "fields_along_0001_in_the_superlattices_layers_MV_per_cm": [-0.9, 0.9], "first_layer": {"material": "ZnO", "cell": "four atoms", "unstrained_a_by_Vegards_law_A": 3.228, "mean_strain_in_plane_percent": 0.0, "strain_along_growth_axis_percent": -0.02, "mean_tensile_stress_in_plane_GPa": -0.1, "mean_bond_lengths_A": {"Zn–O": 1.97}, "band_gap_eV": {"HSE06": 2.491, "HSE06 with spin–orbit coupling": 2.472}, "HSE06_valleys_above_conduction_edge_eV": {"Γ": [-0.0], "U": [4.82, 4.82, 4.82], "M": [5.35, 5.35, 5.35], "K": [6.86]}, "r2SCAN_splitting_of_top_two_valence_bands_eV": 0.036, "structure_before_relaxing": {"cell_A": [[3.228, 0.0, 0.0], [-1.614, 2.796, 0.0], [0.0, 0.0, 5.214]], "symbols": ["Zn", "O", "Zn", "O"], "positions_A": [[0.0, 1.864, 1.304], [0.0, 1.864, 3.259], [1.614, 0.932, 3.91], [1.614, 0.932, 0.652]]}, "structure_after_relaxing": {"cell_A": [[3.228, 0.0, 0.0], [-1.614, 2.796, 0.0], [0.0, 0.0, 5.213]], "symbols": ["Zn", "O", "Zn", "O"], "positions_A": [[0.0, 1.864, 1.293], [-0.0, 1.864, 3.268], [1.614, 0.932, 3.899], [1.614, 0.932, 0.662]]}}, "second_layer": {"material": "Mg0.3125Zn0.6875O", "cell": "one special quasirandom structure of 32 atoms", "unstrained_a_by_Vegards_law_A": 3.23, "mean_strain_in_plane_percent": -0.06, "strain_along_growth_axis_percent": -0.37, "mean_tensile_stress_in_plane_GPa": -0.8, "mean_bond_lengths_A": {"Mg–O": 1.957, "Zn–O": 1.971}, "band_gap_eV": {"HSE06": 3.164, "HSE06 with spin–orbit coupling": 3.149}, "HSE06_valleys_above_conduction_edge_eV": {"Γ": [0.0], "U": [4.5, 4.51, 4.5], "M": [5.15, 5.15, 5.14], "K": [6.12]}, "r2SCAN_splitting_of_top_two_valence_bands_by_strain_and_the_cells_low_symmetry_eV": 0.035, "structure_before_relaxing": {"cell_A": [[6.456, 0.0, 0.0], [-3.228, 5.591, 0.0], [0.0, 0.0, 10.422]], "symbols": ["Mg", "O", "Zn", "O", "Mg", "O", "Zn", "O", "Mg", "O", "Zn", "O", "Zn", "O", "Zn", "O", "Zn", "O", "Mg", "O", "Zn", "O", "Zn", "O", "Mg", "O", "Zn", "O", "Zn", "O", "Zn", "O"], "positions_A": [[0.0, 1.864, 1.303], [0.0, 1.864, 3.257], [1.614, 0.932, 3.908], [1.614, 0.932, 0.651], [0.0, 1.864, 6.514], [0.0, 1.864, 8.468], [1.614, 0.932, 9.119], [1.614, 0.932, 5.862], [-1.614, 4.659, 1.303], [-1.614, 4.659, 3.257], [0.0, 3.727, 3.908], [0.0, 3.727, 0.651], [-1.614, 4.659, 6.514], [-1.614, 4.659, 8.468], [0.0, 3.727, 9.119], [0.0, 3.727, 5.862], [3.228, 1.864, 1.303], [3.228, 1.864, 3.257], [4.842, 0.932, 3.908], [4.842, 0.932, 0.651], [3.228, 1.864, 6.514], [3.228, 1.864, 8.468], [4.842, 0.932, 9.119], [4.842, 0.932, 5.862], [1.614, 4.659, 1.303], [1.614, 4.659, 3.257], [3.228, 3.727, 3.908], [3.228, 3.727, 0.651], [1.614, 4.659, 6.514], [1.614, 4.659, 8.468], [3.228, 3.727, 9.119], [3.228, 3.727, 5.862]]}, "structure_after_relaxing": {"cell_A": [[6.456, 0.0, 0.0], [-3.228, 5.591, 0.0], [0.0, 0.0, 10.38]], "symbols": ["Mg", "O", "Zn", "O", "Mg", "O", "Zn", "O", "Mg", "O", "Zn", "O", "Zn", "O", "Zn", "O", "Zn", "O", "Mg", "O", "Zn", "O", "Zn", "O", "Mg", "O", "Zn", "O", "Zn", "O", "Zn", "O"], "positions_A": [[0.002, 1.869, 1.269], [-0.02, 1.856, 3.24], [1.601, 0.934, 3.876], [1.604, 0.925, 0.671], [0.002, 1.864, 6.49], [0.004, 1.86, 8.451], [1.625, 0.934, 9.078], [1.604, 0.939, 5.857], [-1.61, 4.656, 1.268], [-1.619, 4.657, 3.238], [0.005, 3.725, 3.876], [-0.001, 3.725, 0.68], [-1.601, 4.663, 6.466], [-1.606, 4.657, 8.45], [0.005, 3.721, 9.088], [0.007, 3.716, 5.856], [3.219, 1.869, 1.277], [3.226, 1.861, 3.263], [4.833, 0.929, 3.879], [4.848, 0.927, 0.688], [3.237, 1.851, 6.463], [3.236, 1.859, 8.442], [4.845, 0.937, 9.094], [4.861, 0.941, 5.84], [1.609, 4.651, 1.264], [1.608, 4.673, 3.233], [3.211, 3.733, 3.877], [3.228, 3.739, 0.665], [1.608, 4.674, 6.477], [1.617, 4.662, 8.458], [3.234, 3.718, 9.068], [3.228, 3.73, 5.857]]}}, "superlattice_before_relaxing": {"cell_A": [[6.456, 0.0, 0.0], [-3.228, 5.591, 0.0], [0.0, 0.0, 31.209]], "symbols": ["Zn", "O", "Zn", "O", "Zn", "O", "Zn", "O", "Zn", "O", "Zn", "O", "Zn", "O", "Zn", "O", "Zn", "O", "Zn", "O", "Zn", "O", "Zn", "O", "Zn", "O", "Zn", "O", "Zn", "O", "Zn", "O", "Zn", "O", "Zn", "O", "Zn", "O", "Zn", "O", "Zn", "O", "Zn", "O", "Zn", "O", "Zn", "O", "Mg", "O", "Zn", "O", "Mg", "O", "Zn", "O", "Mg", "O", "Zn", "O", "Zn", "O", "Zn", "O", "Zn", "O", "Mg", "O", "Zn", "O", "Zn", "O", "Mg", "O", "Zn", "O", "Zn", "O", "Zn", "O", "Mg", "O", "Zn", "O", "Mg", "O", "Zn", "O", "Zn", "O", "Mg", "O", "Mg", "O", "Zn", "O"], "positions_A": [[0.0, 1.864, 1.293], [-0.0, 1.864, 3.268], [1.614, 0.932, 3.899], [1.614, 0.932, 0.662], [0.0, 1.864, 6.506], [-0.0, 1.864, 8.481], [1.614, 0.932, 9.112], [1.614, 0.932, 5.875], [0.0, 1.864, 11.719], [-0.0, 1.864, 13.694], [1.614, 0.932, 14.325], [1.614, 0.932, 11.088], [-1.614, 4.659, 1.293], [-1.614, 4.659, 3.268], [-0.0, 3.727, 3.899], [0.0, 3.727, 0.662], [-1.614, 4.659, 6.506], [-1.614, 4.659, 8.481], [-0.0, 3.727, 9.112], [0.0, 3.727, 5.875], [-1.614, 4.659, 11.719], [-1.614, 4.659, 13.694], [-0.0, 3.727, 14.325], [0.0, 3.727, 11.088], [3.228, 1.864, 1.293], [3.228, 1.864, 3.268], [4.842, 0.932, 3.899], [4.842, 0.932, 0.662], [3.228, 1.864, 6.506], [3.228, 1.864, 8.481], [4.842, 0.932, 9.112], [4.842, 0.932, 5.875], [3.228, 1.864, 11.719], [3.228, 1.864, 13.694], [4.842, 0.932, 14.325], [4.842, 0.932, 11.088], [1.614, 4.659, 1.293], [1.614, 4.659, 3.268], [3.228, 3.727, 3.899], [3.228, 3.727, 0.662], [1.614, 4.659, 6.506], [1.614, 4.659, 8.481], [3.228, 3.727, 9.112], [3.228, 3.727, 5.875], [1.614, 4.659, 11.719], [1.614, 4.659, 13.694], [3.228, 3.727, 14.325], [3.228, 3.727, 11.088], [0.002, 1.869, 16.908], [-0.02, 1.856, 18.879], [1.601, 0.934, 19.515], [1.604, 0.925, 16.31], [0.002, 1.864, 22.129], [0.004, 1.86, 24.09], [1.625, 0.934, 24.717], [1.604, 0.939, 21.496], [-1.61, 4.656, 16.907], [-1.619, 4.657, 18.877], [0.005, 3.725, 19.515], [-0.001, 3.725, 16.318], [-1.601, 4.663, 22.105], [-1.606, 4.657, 24.089], [0.005, 3.721, 24.727], [0.007, 3.716, 21.495], [3.219, 1.869, 16.916], [3.226, 1.861, 18.902], [4.833, 0.929, 19.518], [4.848, 0.927, 16.327], [3.237, 1.851, 22.102], [3.236, 1.859, 24.08], [4.845, 0.937, 24.733], [4.861, 0.941, 21.479], [1.609, 4.651, 16.903], [1.608, 4.673, 18.872], [3.211, 3.733, 19.516], [3.228, 3.739, 16.304], [1.608, 4.674, 22.116], [1.617, 4.662, 24.097], [3.234, 3.718, 24.707], [3.228, 3.73, 21.495], [0.002, 1.869, 27.288], [-0.02, 1.856, 29.259], [1.601, 0.934, 29.895], [1.604, 0.925, 26.69], [-1.61, 4.656, 27.286], [-1.619, 4.657, 29.256], [0.005, 3.725, 29.894], [-0.001, 3.725, 26.698], [3.219, 1.869, 27.296], [3.226, 1.861, 29.281], [4.833, 0.929, 29.898], [4.848, 0.927, 26.707], [1.609, 4.651, 27.283], [1.608, 4.673, 29.252], [3.211, 3.733, 29.896], [3.228, 3.739, 26.684]]}, "superlattice_after_relaxing": {"cell_A": [[6.456, 0.0, 0.0], [-3.228, 5.591, 0.0], [0.0, 0.0, 31.209]], "symbols": ["Zn", "O", "Zn", "O", "Zn", "O", "Zn", "O", "Zn", "O", "Zn", "O", "Zn", "O", "Zn", "O", "Zn", "O", "Zn", "O", "Zn", "O", "Zn", "O", "Zn", "O", "Zn", "O", "Zn", "O", "Zn", "O", "Zn", "O", "Zn", "O", "Zn", "O", "Zn", "O", "Zn", "O", "Zn", "O", "Zn", "O", "Zn", "O", "Mg", "O", "Zn", "O", "Mg", "O", "Zn", "O", "Mg", "O", "Zn", "O", "Zn", "O", "Zn", "O", "Zn", "O", "Mg", "O", "Zn", "O", "Zn", "O", "Mg", "O", "Zn", "O", "Zn", "O", "Zn", "O", "Mg", "O", "Zn", "O", "Mg", "O", "Zn", "O", "Zn", "O", "Mg", "O", "Mg", "O", "Zn", "O"], "positions_A": [[-0.009, 1.86, 1.288], [-0.003, 1.862, 3.265], [1.612, 0.93, 3.892], [1.61, 0.932, 0.658], [-0.002, 1.861, 6.504], [-0.002, 1.86, 8.485], [1.612, 0.928, 9.119], [1.612, 0.929, 5.872], [-0.003, 1.86, 11.734], [-0.005, 1.86, 13.714], [1.614, 0.932, 14.342], [1.611, 0.929, 11.1], [-1.616, 4.658, 1.284], [-1.616, 4.658, 3.262], [-0.003, 3.726, 3.893], [-0.001, 3.726, 0.657], [-1.616, 4.656, 6.504], [-1.615, 4.655, 8.486], [-0.002, 3.724, 9.12], [-0.002, 3.725, 5.873], [-1.617, 4.657, 11.732], [-1.619, 4.657, 13.711], [-0.005, 3.725, 14.343], [-0.002, 3.724, 11.102], [3.228, 1.861, 1.286], [3.226, 1.862, 3.264], [4.839, 0.931, 3.894], [4.838, 0.931, 0.642], [3.226, 1.861, 6.504], [3.226, 1.86, 8.486], [4.84, 0.928, 9.119], [4.84, 0.929, 5.873], [3.226, 1.861, 11.728], [3.225, 1.861, 13.705], [4.833, 0.933, 14.346], [4.841, 0.928, 11.1], [1.61, 4.664, 1.289], [1.612, 4.658, 3.265], [3.226, 3.726, 3.892], [3.224, 3.728, 0.659], [1.612, 4.656, 6.504], [1.612, 4.655, 8.485], [3.226, 3.724, 9.119], [3.226, 3.725, 5.872], [1.612, 4.657, 11.735], [1.609, 4.659, 13.715], [3.224, 3.72, 14.341], [3.225, 3.726, 11.1], [-0.002, 1.875, 16.91], [-0.027, 1.861, 18.876], [1.596, 0.94, 19.51], [1.595, 0.923, 16.315], [0.006, 1.869, 22.121], [0.012, 1.863, 24.081], [1.632, 0.936, 24.717], [1.607, 0.945, 21.49], [-1.611, 4.654, 16.908], [-1.621, 4.662, 18.872], [0.002, 3.73, 19.512], [-0.006, 3.726, 16.316], [-1.597, 4.668, 22.1], [-1.598, 4.661, 24.084], [0.013, 3.724, 24.726], [0.011, 3.719, 21.492], [3.217, 1.866, 16.913], [3.225, 1.864, 18.897], [4.829, 0.933, 19.512], [4.85, 0.925, 16.325], [3.243, 1.857, 22.095], [3.245, 1.861, 24.077], [4.854, 0.94, 24.734], [4.868, 0.947, 21.469], [1.601, 4.649, 16.903], [1.603, 4.68, 18.866], [3.207, 3.738, 19.509], [3.224, 3.741, 16.313], [1.613, 4.682, 22.113], [1.624, 4.665, 24.095], [3.242, 3.722, 24.705], [3.231, 3.736, 21.489], [0.012, 1.874, 27.286], [-0.018, 1.857, 29.249], [1.601, 0.936, 29.887], [1.609, 0.924, 26.691], [-1.601, 4.654, 27.284], [-1.617, 4.657, 29.248], [0.006, 3.723, 29.887], [0.006, 3.727, 26.698], [3.229, 1.869, 27.292], [3.232, 1.859, 29.276], [4.839, 0.932, 29.891], [4.862, 0.925, 26.708], [1.614, 4.648, 27.284], [1.61, 4.677, 29.248], [3.214, 3.732, 29.888], [3.235, 3.742, 26.684]]}, "run_times": ["r²SCAN+rVV10 relaxation of a strained layer in VASP, 2 runs (4 to 32 atoms): 170 to 1,682 s each on 16 vCPUs (AMD EPYC, Intel Xeon).", "r²SCAN and HSE06 levels of a strained layer in VASP, 2 runs (4 to 32 atoms): 267 to 3,846 s each on 16 vCPUs (AMD EPYC, Intel Xeon).", "r²SCAN levels of a strained layer, without and with spin–orbit coupling, in VASP, 2 runs (4 to 32 atoms): 101 to 1,109 s each on 16 vCPUs (AMD EPYC).", "r²SCAN relaxation of the superlattice in VASP, 2 runs (96 atoms): 1,707 to 2,268 s each on 60 vCPUs (AMD EPYC, Intel Xeon)."]}